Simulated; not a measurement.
{"series": "The Al vacancy on HfAl (CrB type)", "what_changes": "the face", "about": "These values are gathered from the members' own records, and the series may have further members that aren't given here. A pair of members is compared in the methods that have both. The methods disagree on it if two put it in opposite orders, each by more than any stated margin, and it's otherwise too close to tell if one is within that margin. Signs are counted likewise. A percentage is null where the mean size is within the margin. Agreement between methods doesn't show that they're right.", "quantities": [{"quantity": "its migration barrier in the easiest direction, in eV", "methods_and_checks": ["Plane-wave DFT, on the structures of each member's meta-GGA, which began from a learned potential's search. PBEsol and RPBE are single points. A migration barrier is the highest saddle of the lowest route found on which the defect advances without end, over the lowest form that has the same atoms, which needn't lie on that route. The faces are bare and relaxed, and are ideal cuts unless a note says otherwise. A plane's energy here is the mean of an ideal cut's two sides, so a single face of another plane can be lower. This method missed its lab check. The main method differed from 11 measured barriers of a metal's own adatom, on faces of Al, Cu, Ir, Rh and W, by 22% on average (9 too high), and gave no value for 1 more. Our limit for passing is 20%. Vacancies, formation energies and compounds' faces are unchecked."], "members": [{"member": "(001)", "note": "Its cell has 70 sites. In r²SCAN the Al adatom on (001) forms for under 0.15 eV, so in equilibrium this face wouldn't stay as it was cut. In r²SCAN the Hf adatom on (001) forms for under 0.15 eV, so in equilibrium this face wouldn't stay as it was cut.", "r²SCAN": 0.81, "PBEsol": 0.72, "RPBE": 0.71}, {"member": "(111)"}]}, {"quantity": "its activation energy in the easiest direction, with its effective formation from the bulk at the exact composition, in eV", "methods_and_checks": ["Plane-wave DFT, on the structures of each member's meta-GGA, which began from a learned potential's search. PBEsol and RPBE are single points. A migration barrier is the highest saddle of the lowest route found on which the defect advances without end, over the lowest form that has the same atoms, which needn't lie on that route. The faces are bare and relaxed, and are ideal cuts unless a note says otherwise. A plane's energy here is the mean of an ideal cut's two sides, so a single face of another plane can be lower. This method missed its lab check. The main method differed from 11 measured barriers of a metal's own adatom, on faces of Al, Cu, Ir, Rh and W, by 22% on average (9 too high), and gave no value for 1 more. Our limit for passing is 20%. Vacancies, formation energies and compounds' faces are unchecked."], "members": [{"member": "(001)", "note": "Its cell has 70 sites. In r²SCAN the Al adatom on (001) forms for under 0.15 eV, so in equilibrium this face wouldn't stay as it was cut. In r²SCAN the Hf adatom on (001) forms for under 0.15 eV, so in equilibrium this face wouldn't stay as it was cut.", "r²SCAN": 1.69, "PBEsol": 1.55, "RPBE": 1.49}, {"member": "(111)"}]}]}